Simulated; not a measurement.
{"formula": "Cs2Pr2PaS6", "space_group": "C2/m", "property": "magnetic ground state among collinear orders", "method": {"name": "r²SCAN+rVV10", "program": "our DFT code", "known_error": "On compounds of Ce, Yb and the actinides in our tests, it told rightly whether a magnet has a net moment or is an antiferromagnet in 29 of 41, and gave moments to 30 of 43 that have no magnetic order. Its competing phases and elements may have used any of our builds. Put on one zero, their energies agreed within 0.13 meV per atom in nine of ten, but about one magnetic run in fifty ended in another state."}, "notes": ["The moments are spins alone, and a site's is that within a sphere whose radius is about 0.4 of its atom's shortest bond.", "The values with spin–orbit coupling rest on a further run, with no atom moved and the spins started along c. All the others leave it out. That run, and the one without it on the same k-points, are VASP's in r²SCAN, since our DFT code can't add it with our PAW files that hold 4f electrons in the core. VASP's hold them there too.", "Few compounds of Pa have been made, so a missing competing phase is likelier than usual.", "Pr is calculated as trivalent, with its 4f electrons held in the core, so their moment and levels are left out. Its PAW file is pslibrary's, regenerated with an added f projector that was set by agreement with VASP.", "A partly filled 5f shell has several states in r²SCAN, and a calculation can end in one that is up to 0.1 eV per atom above the lowest, with another gap and another ranking of the magnetic orders.", "The moments on protactinium are the spins alone, without the orbital moment, which opposes the spin and is usually as large or larger. The real moments on protactinium, and their order, may be quite different, or they may vanish.", "r²SCAN puts the filled 5f levels of protactinium too high and the empty ones too low, so the real gap may be much wider than r²SCAN's.", "The ground state's values with spin–orbit coupling are our DFT code's without it, plus the changes that VASP finds in r²SCAN, since our DFT code can't add it with our PAW files that hold 4f electrons in the core."], "caution": "Some of these results are doubtful; see the notes after them.", "values": {"magnetic_order_without_4f_moments": "ferromagnetic", "kind_of_order_is_decided_in_this_method": false, "net_moment_without_4f_moments_μB_per_formula_unit": 1.0, "magnetisation_without_4f_moments_T": 0.032, "site_moments_without_4f_moments_μB": {"Pa": 0.89}, "with_spin_orbit": {"sizes_of_spin_moments_without_4f_moments_μB": {"Pa": 0.86}, "net_spin_moment_without_4f_moments_μB_per_formula_unit": 0.95}, "without_it_on_the_same_k_points": {"sizes_of_spin_moments_without_4f_moments_μB": {"Pa": 0.9}, "net_spin_moment_without_4f_moments_μB_per_formula_unit": 1.0}, "list_of_orders": [{"order": "parallel spins", "energy_meV_per_magnetic_atom": 0}, {"order": "spins opposed in none of the Pa–Pa pairs at 7.20 Å and all at 8.53 Å", "energy_meV_per_magnetic_atom": 0.0}, {"order": "spins opposed in half of the Pa–Pa pairs at 7.20 Å and none at 8.53 Å", "energy_meV_per_magnetic_atom": 2.8}, {"order": "spins opposed in half of the Pa–Pa pairs at 7.20 Å and all at 8.53 Å", "energy_meV_per_magnetic_atom": 2.9}, {"order": "spins opposed in all of the Pa–Pa pairs at 7.20 Å and none at 8.53 Å", "energy_meV_per_magnetic_atom": 3.3}]}, "structure": {"cell": {"a": 7.229, "b": 12.465, "c": 8.528, "beta": 106.75}, "sites": [["Cs", "4g", 0, 0.1701, 0], ["Pr", "4h", 0, 0.334, 0.5], ["Pa", "2c", 0, 0, 0.5], ["S", "4i", 0.2554, 0, 0.3169], ["S", "8j", 0.2215, 0.1607, 0.683]], "relaxed_in": "r²SCAN+rVV10", "starting_structure": "a calculated one from the Alexandria database"}, "ground_state": {"method": "r²SCAN+rVV10", "program": "our DFT code", "energy_above_hull_meV_per_atom": 24}, "notes_on_the_results": {"notes": ["By their coarse meshes of k-points, the list's energies can be several meV off.", "The magnetic order is undecided, since the lowest states are too close to rank with confidence. One of them has opposed spins and no net moment, and the values are for another.", "This is the lowest state found from eight collinear starts. The list's distances and energies, per Pa, are from rougher runs with fewer k-points, on the structure relaxed from parallel spins. With the full k-points, and relaxed only where that promised a gain, the best other state lies within 0.1 meV per Pa of it. In the rougher runs, an opposed order at +3.3 meV per Pa has a gap in r²SCAN+rVV10 that is 0.07 eV wider than parallel spins'. The list leaves out further states, from +3.1 up.", "The ground state's band edges weren't searched for again with spin–orbit coupling, so its gap with that may be too wide."]}}